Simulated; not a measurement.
{"formula": "MgV4O8", "space_group": "Cm", "property": "relaxed structure and formation energy", "method": {"name": "r²SCAN+U (U = 1 eV on V)", "program": "dft", "known_error": "On oxides and halides with a U in our tests, it missed measured formation enthalpies by 0.03 eV per atom and volumes by 1% on average. Its competing phases and elements may have used any of our builds. Put on one zero, their energies agreed within 0.13 meV per atom in nine of ten, but about one magnetic run in fifty ended in another state."}, "notes": ["A learned potential took the relaxation's first steps, and DFT finished it. No distortion of lower symmetry was looked for, except any that an order of spins or orbitals brings, so the crystal may be unstable against one.", "The hull is built from a list of measured and predicted phases of these elements, in the same method. Most of those were relaxed by a learned potential and then loosely by DFT, which in a few left the potential's cell as it was.", "The energies of the metals with a U, and of O₂, F₂ and Cl₂, each have a shift that is fitted to measured formation enthalpies.", "A label such as V1 counts that element's sites, in the structure's order.", "The formation energy is relative to hcp Mg, V's fitted energy and O₂'s fitted energy.", "In our tests on oxides, the gap in r²SCAN with a U missed measured ones by 0.5 eV on average, and was about as often too wide as too narrow.", "r²SCAN+U can choose the wrong magnetic order, or give one to a crystal that really has none."], "caution": "Some of these results are doubtful; see the notes after them.", "values": {"formation_energy_eV_per_atom": -2.512, "energy_above_hull_meV_per_atom": 95, "band_gap_eV": 0.1, "gap_is_direct": false, "least_direct_gap_eV": 0.42, "density_g_per_cm3": 3.96, "volume_Å3_per_atom": 11.5, "magnetic_order": "ferromagnetic", "kind_of_order_is_decided_in_this_method": true, "net_moment_μB_per_formula_unit": 6.0, "dimensions_of_bonding": 3, "is_polar": true, "nearest_neighbours_Å": {"V–O": 1.76, "Mg–O": 2.03}, "neighbours": {"Mg": "5 O (2 at 2.03, 1 at 2.05 and 2 at 2.07 Å)", "V1 and V3": "6 O at 1.88 to 2.11 Å [VO₆ octahedron, angles 79 to 100°]", "V2": "6 O (5 at 1.76 to 2.00 and 1 at 2.30 Å) [VO₆ octahedron, uneven bonds, angles 78 to 101°]", "V4": "6 O at 1.77 to 2.19 Å [VO₆ octahedron, uneven bonds, angles 79 to 103°]", "O1 and O8": "3 V (1 at 1.76 to 1.77 and 2 at 2.01 Å)", "O2 and O5": "3 V at 1.88 to 2.00 Å", "O3": "3 V (1 at 2.04 and 2 at 2.19 Å) and 2 Mg at 2.07 Å", "O4": "2 Mg at 2.03 Å and 3 V (2 at 2.11 and 1 at 2.30 Å)", "O6": "3 V (1 at 1.96 and 2 at 2.00 Å) and 1 Mg at 2.05 Å", "O7": "3 V (2 at 1.91 and 1 at 2.00 Å)"}, "shortest_distances_of_other_pairs_Å": {"Mg–V": 2.71, "Mg–Mg": 2.95, "V–V": 2.95}, "lowest_mixture_of_other_formulas": [{"formula": "V3O5", "space_group": "P-1", "share_of_atoms": 0.615, "formation_energy_eV_per_atom": -2.519, "structure_is_from": "the Materials Project"}, {"formula": "MgVO3", "space_group": "Cmcm", "share_of_atoms": 0.385, "formation_energy_eV_per_atom": -2.749, "structure_is_from": "the Materials Project"}], "energy_above_that_mixture_meV_per_atom": 95}, "structure": {"cell": {"a": 14.229, "b": 2.949, "c": 9.357, "beta": 130.42}, "sites": [["Mg", "2a", 0, 0, 0], ["V", "2a", 0.0178, 0, 0.7067], ["V", "2a", 0.2921, 0, 0.6288], ["V", "2a", 0.5064, 0, 0.3624], ["V", "2a", 0.8087, 0, -0.0021], ["O", "2a", 0.1303, 0, 0.454], ["O", "2a", 0.2014, 0, 0.9059], ["O", "2a", 0.4545, 0, 0.1014], ["O", "2a", 0.5038, 0, 0.854], ["O", "2a", 0.5192, 0, 0.5756], ["O", "2a", 0.8118, 0, 0.7912], ["O", "2a", 0.8349, 0, 0.551], ["O", "2a", 0.8808, 0, 0.2386]], "relaxed_in": "r²SCAN+U (U = 1 eV on V)", "before_relaxation": {"source": "a calculated one from the Materials Project", "space_group": "Cm", "cell": {"a": 14.462, "b": 3.011, "c": 9.507, "beta": 130.39}, "sites": [["Mg", "2a", 0, 0, 0], ["V", "2a", 0.0216, 0, 0.7119], ["V", "2a", 0.297, 0, 0.6337], ["V", "2a", 0.5107, 0, 0.368], ["V", "2a", 0.8133, 0, 0.0032], ["O", "2a", 0.1347, 0, 0.4544], ["O", "2a", 0.2061, 0, 0.9165], ["O", "2a", 0.4551, 0, 0.1022], ["O", "2a", 0.5047, 0, 0.8585], ["O", "2a", 0.527, 0, 0.584], ["O", "2a", 0.813, 0, 0.7933], ["O", "2a", 0.8388, 0, 0.5548], ["O", "2a", 0.8844, 0, 0.2436]]}}, "notes_on_the_results": {"notes": ["Through its 5 O, Mg shares a face with 1 V, edges with 2 Mg and 3 V, and corners with 6 V. Through its 6 O, each V shares a face with 0 to 1 Mg, edges with 0 to 2 Mg and 4 V, and corners with 0 to 2 Mg and 4 V (V–O–V 128 to 132°).", "Another structure of this formula, one from the Materials Project in space group C2/m, lies 28 meV per atom below the crystal. That structure has a formation energy of −2.540 eV per atom and 10.5 Å³ per atom, and is listed with 13 atoms in its primitive cell. On its own mesh of k-points, that structure's gap is 0.4 eV in r²SCAN+U (a full calculation may find another magnetic order, and a gap that differs by about 1 eV).", "Occupations of the d shells' natural orbitals, out of 1 for each spin, with U = 1 eV on V: V1, majority 0.93, 0.91, 0.28, 0.27, 0.18 and minority 0.22, 0.21, 0.10, 0.08 × 2; V2, majority 0.94, 0.35 × 2, 0.31, 0.29 and minority 0.28, 0.27, 0.16 × 2, 0.10; V3, majority 0.95, 0.89, 0.29, 0.25, 0.23 and minority 0.23, 0.20, 0.10, 0.08, 0.07; V4, majority 0.97, 0.37, 0.31 × 2, 0.27 and minority 0.29, 0.25, 0.18, 0.16, 0.10.", "The electrons with a U may settle in several states, and this is the lowest that a search found in this cell.", "The band gap is indirect, from a point near k = (0, 0.48, 0) to the zone-boundary point k = (0, 0, 0.5). Both edges of the gap belong to the majority spin. The least direct gap within one spin lies at the zone-boundary point k = (0, 0, 0.5). Here k is in the reciprocal axes of the conventional cell."]}, "run_times": {"relaxation_and_ground_state": ["The learned potential PET-OMat, first guess at the structure, which DFT may not use (13 atoms): 7 s on 4 vCPUs (AMD EPYC).", "r²SCAN+U single point, 5 runs (13 atoms): from 8 s (40 k-points, spin-polarised, light settings) to 19 s (192 k-points, light settings) on 4 vCPUs (AMD EPYC), summing to 65 s.", "r²SCAN+U single point, 43 runs (spin-polarised): from 11 s (13 atoms, 192 k-points, light settings) to 6.5 min (52 atoms, 324 k-points) on 16 vCPUs (AMD EPYC), summing to 30 min.", "r²SCAN+U search for the lowest filling of the orbitals, 2 runs (13 atoms, 24 k-points, spin-polarised, light settings): 18 to 71 s each on 4 vCPUs (AMD EPYC).", "r²SCAN+U relaxation, 5 runs (spin-polarised): from 28 s (13 atoms, 120 k-points, 7 steps) to 3.7 min (52 atoms, 80 k-points, 7 steps) on 16 vCPUs (AMD EPYC), summing to 9.9 min.", "r²SCAN+U single point with band energies, 2 runs (13 atoms, 1,296 k-points, spin-polarised): 58 s (bands at 39 k-points) and 69 s (bands at 243 k-points) on 16 vCPUs (AMD EPYC).", "Together these used 11 vCPU-hours."]}}